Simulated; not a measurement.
{"formula": "Zr2NbSe6", "space_group": "C2/m", "property": "one free layer's structure and bands, and the energy to peel it off the crystal", "method": {"name": "r²SCAN+rVV10", "program": "dft", "known_error": "In our tests its exfoliation energies lay within the wide scatter of measurements for three crystals and 35% under the one measurement for a fourth, and of gapless layers only graphene has been compared, whose work function it put 0.3 eV too low."}, "notes": ["The layer's values leave out spin–orbit coupling.", "The shortest contact between the crystal's layers is Se–Se.", "The layer was relaxed with about 14 Å of vacuum between its images, keeping its symmetry, and wasn't tested for distortions or unstable vibrations. Its cell is converged to about 0.3% by its stress, with any steps made between relaxations in fixed cells.", "The space group and the ground state are the bulk crystal's, as are the sizes of the errors in the later notes, though their warnings about the method hold for the layer too."], "caution": "Some of these results are doubtful; see the notes after them.", "structure": {"free_layer": {"layer_group_in_its_standard_setting": "c2/m11", "cell": {"a": 3.677, "b": 9.766, "gamma": 100.85}, "columns": ["element", "x", "y", "height_Å"], "atoms": [["Zr", 0.6653, 0.3306, -0.012], ["Zr", 0.3347, 0.6694, 0.012], ["Nb", 0.0, 0.0, 0.0], ["Se", 0.2225, 0.445, -1.615], ["Se", 0.8926, 0.7852, -1.6], ["Se", 0.5522, 0.1044, -1.585], ["Se", 0.4478, 0.8956, 1.585], ["Se", 0.1074, 0.2148, 1.6], ["Se", 0.7775, 0.555, 1.615]], "relaxed_in": "r²SCAN+rVV10"}, "bulk_crystal": {"cell": {"a": 16.444, "b": 3.677, "c": 7.724, "beta": 106.12}, "sites": [["Zr", "4i", 0.3352, 0, 0.669], ["Nb", "2a", 0, 0, 0], ["Se", "4i", 0.1648, 0, 0.0776], ["Se", "4i", 0.1645, 0, 0.5825], ["Se", "4i", 0.4953, 0, 0.24]], "relaxed_in": "r²SCAN+rVV10", "starting_structure": "a calculated one from the Alexandria database"}}, "values": {"exfoliation_energy_meV_per_Å2": 18.9, "exfoliation_energy_meV_per_atom": 74, "exfoliation_energy_from_a_better_stacking_meV_per_Å2": 21.4, "layer_band_gap_eV": 0.0, "layer_states_at_fermi_level_per_eV_per_atom": 0.34, "layer_work_function_eV": 5.25, "layer_magnetic_order": "none", "layer_thickness_between_outermost_nuclei_Å": 3.23, "layer_strain_when_freed_percent": 0.0, "layer_spacing_in_the_crystal_Å": 6.36, "shortest_contact_between_layers_Å": 3.76}, "ground_state": {"method": "r²SCAN+rVV10", "program": "dft", "energy_above_hull_meV_per_atom": 57, "magnetic_order": "none"}, "notes_on_the_results": {"notes": ["By an estimate from runs of rigid layers, the crystal would gain 2.6 meV/Å² by sliding its layers to another stacking."]}, "run_times": {"this_property": ["r²SCAN+rVV10 single point, 13 runs (9 atoms): from 13 s (90 k-points, cell with vacuum) to 41 s (990 k-points) on 16 vCPUs (AMD EPYC), summing to 6.7 min.", "r²SCAN+rVV10 relaxation in a fixed cell, 4 runs (9 atoms, 90 k-points, cell with vacuum): from 15 s to 23 s (both of those: 4 steps) on 16 vCPUs (AMD EPYC), summing to 78 s.", "r²SCAN+rVV10 single point with band energies (9 atoms, 90 k-points, bands at 123 k-points, cell with vacuum): 23 s on 16 vCPUs (AMD EPYC).", "Together these used 2.2 vCPU-hours."]}}